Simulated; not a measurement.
{"formula": "Sc5Ru6Sn", "space_group": "Cmmm", "property": "orbital make-up of the electronic states", "method": {"name": "r²SCAN, with Löwdin's projections of the states", "program": "our DFT code", "known_error": "In our tests on 61 crystals, our DFT code and VASP agreed within 0.05 eV on a centre and 1 point on a share nine times in ten, but another choice of orbitals often changes a share by 10 to 60% of itself, and typically moves a centre by 0.1 eV, or by 0.3 for an early metal's d and 0.7 for a metal's p."}, "notes": ["Our DFT code projects the states on free atoms' orbitals, made orthogonal by Löwdin's method, and our own script averages over energy, so counts and shares are approximate.", "A shell's centre is the mean energy of the middle 80% of its filled states, over all its element's atoms, and its marks are the means around their 10% and 90% points. Its count includes its share of the bonds, so a formally empty shell has one too.", "Energies are from the Fermi level, and states are counted down to −12 eV, or −17 for Sc 3d, Sn 5s and Sn 5p. A shell may have gaps between its marks, so its centre is a mean and needn't be a level. Weight in a distant band can pull a mark far out, and the centre too.", "Densities of states are of both spins, and are converged to about 5%, except beside narrow peaks and in dips. Those at the Fermi level are averaged over about 0.1 eV, so beside a steep edge they take in its tail.", "The rest of the states lies in shells that aren't named, such as most elements' outer s, or in no orbital, as between the atoms. Most metals' empty p shells aren't projected on, so their neighbours' counts and shares take in part of that weight.", "The d shell of Sc is wide enough to take in part of the neighbours' states, so its weight in the filled states and at the Fermi level can be too high.", "These states are calculated without spin–orbit coupling, which would split Sn 5p."], "values": {"filled_shells": {"Sc 3d": {"electrons_per_atom": 1.8, "centre_eV": -1.83, "lower_mark_eV": -3.4, "upper_mark_eV": -0.5}, "Ru 4d": {"electrons_per_atom": 7.6, "centre_eV": -1.68, "lower_mark_eV": -3.2, "upper_mark_eV": -0.5}, "Sn 5s": {"electrons_per_atom": 1.2, "centre_eV": -8.29, "lower_mark_eV": -8.8, "upper_mark_eV": -4.2}, "Sn 5p": {"electrons_per_atom": 2.7, "centre_eV": -3.57, "lower_mark_eV": -4.8, "upper_mark_eV": -0.9}}, "states_at_the_fermi_level_per_eV_per_atom": 0.73, "mean_states_per_eV_per_atom_in_ranges_from_the_fermi_level": {"−1.5 to 0 eV": 1.51, "−0.3 to 0 eV": 1.02, "0 to 0.3 eV": 0.59, "0 to 1.5 eV": 0.29}, "shares_at_the_fermi_level_percent": {"Ru 4d": 57, "Sc 3d": 20, "Sn 5p": 5, "Sn 5s": 1, "the rest": 17}, "states_at_the_fermi_level_per_eV_per_atom_of_its_element": {"Sc 3d": 0.36, "Ru 4d": 0.84, "Sn 5s": 0.064, "Sn 5p": 0.4}}, "structure": {"cell": {"a": 4.517, "b": 13.522, "c": 6.394}, "sites": [["Sc", "2a", 0, 0, 0], ["Sc", "4i", 0, 0.3345, 0], ["Sc", "4j", 0, 0.3346, 0.5], ["Ru", "4l", 0, 0.5, 0.249], ["Ru", "8n", 0, 0.1663, 0.2495], ["Sn", "2d", 0, 0, 0.5]], "relaxed_in": "r²SCAN", "starting_structure": "a calculated one from the Alexandria database"}, "ground_state": {"method": "r²SCAN", "program": "our DFT code", "energy_above_hull_meV_per_atom": 8, "magnetic_order": "none"}, "notes_on_the_results": {"notes": ["Within 1.5 eV of the Fermi level the density of states, per eV and atom and averaged over about 0.1 eV, is highest (1.83) at −1.30 eV. Within 1.5 eV of the Fermi level it is lowest (0.042) at +1.30 eV."]}, "run_times": {"this_property": ["Our DFT code, r²SCAN single point with density of states (12 atoms, 384 k-points, 2,475-point k-mesh for the density of states): 51 s on 16 vCPUs (AMD EPYC)."]}}